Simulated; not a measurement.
{"film": "amorphous InGaZnO₄ (cooled at 270 K/ps)", "defect": "one Cl in place of an O", "series": "Cl atoms in place of O in amorphous InGaZnO₄ (cooled at 270 K/ps), from site to site", "method": "Plane-wave PAW DFT in our DFT code, at the one k-point (¼, ¼, ¼) and at the film's own fixed lattice. r²SCAN found the structures, with the middle of a smooth cutoff at 330 eV in the searches and then at 540 eV. HSE06, DD-PBE0 and HISS are single points at those structures, at 510 eV. DD-PBE0 has 1/ε∞ = 0.279 of exact exchange, by the film's calculated ε∞, and HISS is a double range-separated hybrid. An even number of electrons was relaxed without spin, and then tested for a lower magnetic state in r²SCAN, but not in the hybrids. \"HSE06, relaxed\" is no single point, but has each structure converged again in HSE06. At each charge DFT relaxed starting structures about the site. Where a first round of those gave a form of the wanted sort, with an even number of electrons, a learned potential proposed more. The lowest form of that sort was taken, which needn't be the lowest in the cell. Where hops were searched, it then settled, step by step, into any lower minimum that it reaches with its charge kept, either over less than 0.2 eV or, if that minimum is no hop away, by a way no higher than its lowest hop. The film wasn't annealed about it. At +1 it's the ion Cl⁻ at the chosen O's site, or within 2.5 Å of it. At −1, r²SCAN searched for a form that traps two further electrons on metals, of which one lies within 4.2 Å of that site or of the ion. Where there is none, or the level (+1/−1) lies over the conduction edge, it's a shallow donor as far as this search shows, and any such trap is at most metastable. Its starts had the ion at or beside its site, so that form and level are for an ion that has had no time to diffuse away. Parting into a neutral vacancy and a distant ion is often lower, and is estimated apart, where both were calculated. That adds the vacancy's formation energy to that of the added ion that is its cell's lowest in r²SCAN, with no interaction or barrier. Charge 0 wasn't searched, since all three traps of one electron that we tested gave it to the band in a larger cell. A formation energy has the Fermi level at the same method's conduction edge, counts Cl from ½Cl₂ and O from ½O₂ at rest, and has Kumagai and Oba's correction for a charge's images. A level (q/q′) is the Fermi level at which those charges' lowest forms tie. Unless they say otherwise, levels are counted from the same method's conduction edge in the perfect cell, with its atoms at rest, so a positive one is in the band. The valence edge is that cell's highest filled level, and a level under it means that the holes would rather be in the band. Two charges' forms may lie at different places, and what is calculated from both then includes the energy of that move. The edges are from a 2×2×2 mesh through Γ. Electrons that spread over more than a quarter of the atoms are the band's, and give no value. Atoms' charges and spins, lengths and harmonic wavenumbers are r²SCAN's, the last with all but the defect's own atoms held. A free energy adds the ideal gases, those atoms' modes and an O₂'s spin states, less the chosen O's three modes for each O of the film that those atoms include or replace, and no other change in the film's vibrations or edges. To see whether the glass itself had relaxed, each of r²SCAN's forms was undone and relaxed, which can miss a gain. A form one hop away wasn't, and may include one. It's the end of a hop that was recorded, and others may end lower. In, Ga and Zn count as bonded to O, F or N within 2.65, 2.35 and 2.5 Å, and to Cl within 0.35 more. Two anions are bonded within 2.1 Å, or 2.3 with Cl. A metal's count of O leaves out an added O₂. Its bond to O is broken or made if it passes that length by 0.15 Å on both sides. Coordinates are in Å from the middle of the defect's anions, or from the O that has most of a lone hole, as are a form's distances to the chosen site and to other forms. The film's change leaves out any atom that is added or taken out, with its bonds.", "film's_making": "The film is modelled by 8 cubic, periodic and stoichiometric cells of 168 atoms, with no surface and no hydrogen of their own. A learned potential cooled each from a melt, at 270 K/ps from 1,900 to 700 K, at no pressure. r²SCAN relaxed the cells to zero pressure, though a cube keeps a shear stress of about 1 GPa, and aged them: it put a vacancy (neutral, and +2) or a proton at each O, or a hydride beside each metal atom, relaxed, undid that and relaxed again, and kept any form that was over 0.04 eV lower with no O–O or metal–metal bond. A wider search can still find lower ones. A sputtered or ALD film isn't made so, and its structure may differ.", "known_errors": "At 30 sites of ten such defects in three compositions, r²SCAN's search was repeated with up to twice the starts and other random shakes. Of their 55 forms, 51 kept their energy within 0.05 eV. The other four differed by 0.3 to 0.5 eV (20 to 35% of r²SCAN's mean gap), two each way, so a search can miss a lower form. The two that fell were among the five traps beside F or Cl, so the level (+1/−1) may well be too high, there by 0.15 eV. In cells four times as large, relaxed again in r²SCAN at the lower cutoff and with no new search, 55 formation energies moved by 0.13 eV, and 39 levels by 0.12 (root mean squares; both about 9% of that gap). Those of charged added O, of two holes and of two trapped electrons moved by up to 0.5. At the same structures, 16 r²SCAN levels differed in VASP by 0.04 eV, and 47 formation energies by 0.08 (root mean squares; 3 and 6% of that gap). At 15 sites this defect's formation energy at +1 was higher there, by 0.13 eV (9%) on average, for a reason that we haven't traced. From each method's conduction edge, 27 two-electron levels of added O, and of N, F or Cl in an O's place, lay on average 0.60 eV higher in r²SCAN than in the RPA with G₀W₀'s edge, and 0.42 higher in HSE06 (20 and 14% of G₀W₀'s gap). DD-PBE0's and HISS's differed from the RPA's by 2 and 4% of it (root mean squares).", "lab_check": "No energy or level of this defect in an amorphous film was compared with a measurement, so those and their trends with composition are unchecked. In crystals, the enthalpies of making ZnCl₂, GaCl₃ and InCl₃ from their metals' oxides and Cl₂, with O₂ given off, were compared with measured ones, at 298 K and with r²SCAN's harmonic modes. HSE06's were 0.06 eV off for each Cl (a root mean square; 25% of these small enthalpies), within our bar of 0.2 eV, r²SCAN's 28%, DD-PBE0's 24% and HISS's 9%. HSE06's changes between metals were off by 12% of the measured changes, within our bar of 50%. None has dispersion, which would lower these open crystals, so errors may cancel there. HSE06's gap of amorphous InGaZnO₄ is 21% under measured ones, and DD-PBE0's and HISS's are 8 to 9% over.", "cell": {"atoms": "In24 Ga24 Zn24 O96", "side_Å": 12.96, "film's_density_g/cm³": 5.75}, "site": "cell 8, site 125 (InZn3), an O that was chosen at random, apart from its cell's others", "that_O_in_the_perfect_film": {"its_metals_(and_how_many_O_each_has)": "Zn at 1.89 Å (4 O), Zn at 1.95 Å (4 O), Zn at 2.10 Å (5 O), In at 2.17 Å (6 O)", "Bader_charge_e": -1.29, "electron's_potential_energy_over_the_mean_at_O_eV": -0.12}, "cell's_gap_eV": {"r²SCAN": 1.33, "HSE06": 2.42, "DD-PBE0": 3.39, "HISS": 3.34, "HSE06, relaxed": 2.45}, "calculated_static_permittivity_in_the_correction": 12.3, "charges": [{"charge": "+1", "starting_structures": "23", "it_is": "a chloride ion", "its_anions": [{"atom": "Cl", "its_metals_(and_how_many_O_each_has)": "Zn at 2.28 Å (3 O), Zn at 2.54 Å (4 O), In at 2.74 Å (5 O)", "Bader_charge_e": -0.64}], "from_the_chosen_site_Å": 0.58, "film's_change": {"furthest_move": "Zn by 2.16 Å", "move_over_0.5_Å": "3 Zn, 4 O and 1 In", "bonds_broken": "1 In–O and 3 Zn–O", "bonds_made": "2 In–O and 4 Zn–O"}, "its_own_atoms'_wavenumbers_cm⁻¹": [254, 183, 140], "formation_energy_eV": {"r²SCAN": 0.66, "HSE06": 0.81, "DD-PBE0": 1.14, "HISS": 0.97, "HSE06, relaxed": 0.85}, "of_which_the_images'_correction_in_r²SCAN_eV": 0.06, "to_add_for_a_free_energy_eV": {"against": "1 bar of Cl₂ and 0.2 bar of O₂"}}, {"charge": "−1", "starting_structures": "43, of which 23 shared their charge with a band, or had no bond to hold it", "it_is": "a chloride ion, with two electrons trapped near it", "its_anions": [{"atom": "Cl", "its_metals_(and_how_many_O_each_has)": "Zn at 2.28 Å (3 O), Zn at 2.55 Å (4 O), In at 2.76 Å (3 O)", "Bader_charge_e": -0.67}], "trapped_electrons": {"of_the_highest_filled_level": "In with 3 O has 18% (and gains 0.56 e), In with 4 O has 17% (and gains 0.56 e)", "closest_of_those_metals": "In–In at 2.73 Å, against 5.28 in the perfect film"}, "from_the_chosen_site_Å": 0.76, "film's_change": {"furthest_move": "In by 2.48 Å", "move_over_0.5_Å": "2 In, 2 Zn and 3 O", "bonds_broken": "4 In–O and 2 Zn–O", "bonds_made": "2 In–O and 3 Zn–O"}, "its_own_atoms'_wavenumbers_cm⁻¹": [250, 163, 142], "trapped_electrons'_Kohn–Sham_level_from_the_conduction_edge_eV": {"r²SCAN": -0.6, "HSE06": -1.27, "DD-PBE0": -2.15, "HISS": -1.81, "HSE06, relaxed": -1.34}, "formation_energy_eV": {"r²SCAN": 1.84, "HSE06": 1.51, "DD-PBE0": 1.03, "HISS": 0.99, "HSE06, relaxed": 1.47}, "of_which_the_images'_correction_in_r²SCAN_eV": 0.1, "to_add_for_a_free_energy_eV": {"against": "1 bar of Cl₂ and 0.2 bar of O₂"}}], "between_the_charges'_forms_in_r²SCAN_Å": {"+1 and −1": 0.2}, "levels_from_the_conduction_edge_eV": {"(+1/−1)": {"r²SCAN": 0.59, "HSE06": 0.35, "DD-PBE0": -0.06, "HISS": 0.01, "HSE06, relaxed": 0.31}}, "stablest_of_these_charges_at_the_conduction_edge,_before_any_hop": {"r²SCAN": "+1", "HSE06": "+1", "DD-PBE0": "−1", "HISS": "+1", "HSE06, relaxed": "+1"}, "those_methods_agree_on_it": false, "formation_energy_of_this_site's_bare_vacancy,_before_any_settling_elsewhere,_by_charge_eV": {"+2": {"r²SCAN": 3.71, "HSE06": 3.86, "DD-PBE0": 4.68, "HISS": 4.68, "HSE06, relaxed": 3.95}, "0": {"r²SCAN": 3.5, "HSE06": 3.25, "DD-PBE0": 3.3, "HISS": 3.59, "HSE06, relaxed": 3.24}}, "energy_of_filling_it_from_½Cl₂,_with_electrons_at_the_conduction_edge_eV": {"from charge 0 to +1": {"r²SCAN": -2.84, "HSE06": -2.44, "DD-PBE0": -2.16, "HISS": -2.62, "HSE06, relaxed": -2.39}, "from charge +2 to +1": {"r²SCAN": -3.04, "HSE06": -3.05, "DD-PBE0": -3.54, "HISS": -3.71, "HSE06, relaxed": -3.1}}, "if_it_parts_into_that_vacancy_and_a_distant_ion": {"added_ions_compared_in_this_cell": 1}, "notes": ["At charge +1, the film doesn't go back once the defect is undone, but in r²SCAN stays 0.22 eV over where it began.", "At charge −1, the film doesn't go back once the defect is undone, but in r²SCAN stays 0.51 eV over where it began.", "In r²SCAN, HSE06, HISS and relaxed HSE06 it's a shallow donor here, unless the ion can leave its site behind, and this form at −1 is at most metastable."], "note_on_the_runs": "A run of rough relaxations has up to four, with the time of all and the steps of the longest.", "run_times": ["rough r²SCAN relaxations of a search, in our DFT code, 34 runs (168 atoms): 159 to 2,239 s each on 4 vCPUs (AMD EPYC, Intel Xeon).", "relaxations with a learned potential, and not DFT (168 atoms): 9 s on one shared H100.", "r²SCAN relaxation and single point, in our DFT code, 5 runs (168 atoms): 215 to 584 s each on 8 vCPUs (AMD EPYC, Intel Xeon).", "single points in HSE06, DD-PBE0, HISS, with the search for lower states, in our DFT code, 2 runs (168 atoms): 45 to 56 s each on one H100.", "HSE06 relaxation and single point, in our DFT code, 2 runs (168 atoms): 23 to 31 s each on one H100.", "r²SCAN force constants by finite differences, in our DFT code, 3 runs (168 atoms): 232 to 282 s each on 8 vCPUs (AMD EPYC, Intel Xeon).", "the molecule Cl₂ in each method, with its modes, in our DFT code (2 atoms): 148 s on 8 vCPUs (AMD EPYC).", "the molecule O₂ in each method, in our DFT code (2 atoms): 69 s on one H200.", "rough r²SCAN relaxations of a search, in our DFT code (168 atoms): 49 s on 8 vCPUs (AMD EPYC).", "single points in HSE06, DD-PBE0, HISS, with the search for lower states, in our DFT code (168 atoms): 39 s on one H200.", "HSE06 relaxation and single point, in our DFT code (168 atoms): 20 s on one H200.", "single points in r²SCAN, HSE06, DD-PBE0, HISS, with the search for lower states, in our DFT code (168 atoms): 117 s on one H200.", "single points in HSE06, with the search for lower states, in our DFT code (168 atoms): 37 s on one H200."]}